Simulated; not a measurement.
{"title": "BH₂* + H* → BH* + H₂(g), at two neighbouring atoms of a step's edge (Si–BH₂ and Si–H) on otherwise H-covered Si(001)-2×1 with unrebonded SB steps", "sort": "elimination from an adsorbed fragment", "process": "epitaxy on Si from the vapour, or its doping, pretreatment or contamination", "equation": "BH₂* + H* → BH* + H₂(g)", "surface": "H-covered Si(001)-2×1 with unrebonded SB steps: a strip of the top layer, three dimers long, that repeats every eight surface spacings. The steps cross its dimer rows, and each atom of their edges keeps a dangling bond. Each dangling bond bears H, except at the reacting site. The site is two neighbouring atoms of a step's edge (Si and Si), of which the first bears BH₂ and the second H. In the equation, * marks a group on the surface.", "series": [{"series": "elimination from an adsorbed fragment, as the face changes (reaction: BH₂* + H* → BH* + H₂(g); crystal: Si; cover of the other sites: H)", "what_changes": "the face", "here": "(001)-2×1 with unrebonded SB steps, at two neighbouring atoms of a step's edge (Si–BH₂ and Si–H)"}, {"series": "elimination from an adsorbed fragment, as the reaction changes (crystal: Si; face: (001)-2×1 with unrebonded SB steps; cover of the other sites: H; site: two neighbouring atoms of a step's edge)", "what_changes": "the reaction", "here": "BH₂* + H* → BH* + H₂(g), at two neighbouring atoms of a step's edge (Si–BH₂ and Si–H)"}], "method": {"slab": "The slab has 7 atomic layers, and was built at the bulk's r²SCAN+rVV10 lattice constants. Its lowest two layers are held, as is the underside's ending of H. The top's reconstruction and cover were chosen, and weren't tested against others. For this record DFT relaxed all but the 128 held atoms of the slab's 306 (BSi₂₀₄H₁₀₁), in a periodic cell of 15.37 by 30.75 Å at 90° (4.73 nm²) that is 25 Å high.", "dft": "Plane-wave PAW DFT in our DFT code, with a cutoff of 510 eV (around which the plane waves fade out), the single k-point (0.25, 0.25), Gaussian smearing of 0.02 eV and a dipole correction. Each gas is one molecule in a box, at the same cutoff. Structures were converged on r²SCAN+rVV10's own forces, to 0.03 eV/Å unless a doubt says otherwise, by our optimiser, in which a learned potential only chooses the next point. Each energy is then a single point with a search for lower electronic states, magnetic ones included. The values in HSE06-D3(BJ), rev-vdW-DF2 and RPBE are such single points on r²SCAN+rVV10's structures, and not those methods' own minima or saddles. RPBE has no dispersion term, so can put a state that dispersion binds, as it does a large adsorbed molecule, far too high.", "search": "Paths were searched with the potential PET-MAD (PET-MAD-S 1.6, learned from r²SCAN without spin), with D3(BJ) added. From 4 choices of reacting atoms it relaxed 95 poses with the bonds half made, tried to climb from 3 of them to saddles, and drove the bonds from 26 other starts, and found 5 paths, repeats included. The choices were of these sorts: the group's H leaves with the other site's H; the group's H leaves with the other site's H, and its B atom bonds to that site. One of the lowest paths was then tried in DFT. Each saddle has a negative curvature in DFT, and was followed down on both sides. A lower path, or another reaction altogether, may exist.", "zero_point_terms": "They are harmonic, from the vibrations of 10 atoms at and around the reacting bonds, with all the others held. Each is for r²SCAN+rVV10's own states, and needn't suit a method whose value is between others. "}, "known_errors": ["This sort of step hasn't been checked against measurements. Where 17 of our saddles' energies from the gas were set against experiments, mostly for small molecules on silicon and metals, r²SCAN+rVV10 was off by 0.38 eV on average (70% of their mean size), and too low in 16. On the same structures the error was 0.30 eV (55%) in rev-vdW-DF2, 0.28 eV (51%) in RPBE.", "In 94 random steps of this kind, a second search with two to four times the tries found a path more than 0.1 eV lower, or one with no barrier, in 6, where barriers averaged 1.0 eV. Six slower ones hadn't ended, and neither search can find a mechanism that wasn't among its routes.", "On our structures, mostly of non-metals, VASP's single points repeated 133 of r²SCAN+rVV10's barriers to 0.008 eV on average (1% of their mean size), and 159 reaction energies to 0.012 eV (1%). A finer k-mesh moved such values by under 0.01 eV on average (under 1%), and by 0.17 eV at most.", "Energies are electronic ones, extrapolated to no smearing, with no zero-point, thermal or entropy terms and no spin–orbit coupling. They hold for this slab and coverage, and the slab's size wasn't varied for this case."], "doubts": ["Some of these results are doubtful; see the notes after them."], "reacting_bonds": {"site_and_mechanism": "the group's H leaves with the other site's H", "bonds_to_form": ["H306–H303"], "bonds_to_break": ["B304–H306", "Si28–H303"]}, "outcome": "One saddle was found on the path.", "values": [{"quantity": "barrier", "definition": "The energy of the saddle less that of the surface before the step.", "eV": {"r²SCAN+rVV10": 2.59, "HSE06-D3(BJ)": 2.61, "rev-vdW-DF2": 2.39, "RPBE": 2.45}, "agreement": "The slab's 3 methods with dispersion span 0.22 eV, or 8% of r²SCAN+rVV10's value.", "zero_point_term_to_add_eV": {"r²SCAN+rVV10": -0.12}}, {"quantity": "reverse barrier, with further reactions", "definition": "The energy of the saddle less that of the path's end. It isn't that of the equation as written, since other bonds have changed too (in the path's end, Si3–Si27 parted).", "eV": {"r²SCAN+rVV10": 0.22, "HSE06-D3(BJ)": 0.22, "rev-vdW-DF2": 0.08, "RPBE": 0.2}, "agreement": "The slab's 3 methods with dispersion span 0.14 eV, or 64% of r²SCAN+rVV10's value.", "zero_point_term_to_add_eV": {"r²SCAN+rVV10": 0.02}}, {"quantity": "reaction energy, with further reactions", "definition": "The energy of the products apart less that of the surface before the step. It's negative where the step releases energy. The surface after was relaxed from this path's end, and may not be in its lowest form. It isn't that of the equation as written, since other bonds have changed too (in the surface after the step, Si3–Si27 parted).", "eV": {"r²SCAN+rVV10": 2.41, "HSE06-D3(BJ)": 2.47, "rev-vdW-DF2": 2.37, "RPBE": 2.21}, "agreement": "The slab's 3 methods with dispersion agree on the sign, and span 0.10 eV, or 4% of r²SCAN+rVV10's value. RPBE, without dispersion, has the same sign as r²SCAN+rVV10.", "zero_point_term_to_add_eV": {"r²SCAN+rVV10": -0.17}}, {"quantity": "reaction energy to the lowest product found", "definition": "The same equation's energy, to the lowest product of a separate search over sites and conformers, which a learned potential proposed and DFT relaxed. No path to that product was calculated. This case's series take this value. Its route or site, before it relaxed: the group's H leaves with the other site's H, and its B atom bonds to that site. In it Si28 is bonded to B304, Si4, Si59 and Si60; B304 is bonded to H306, Si27, Si28 and Si59. Its total moment in r²SCAN+rVV10 is 0.0 μB, unlike that of the surface after the step.", "eV": {"r²SCAN+rVV10": 1.5, "HSE06-D3(BJ)": 1.57, "rev-vdW-DF2": 1.4, "RPBE": 1.31}, "agreement": "The slab's 3 methods with dispersion agree on the sign, and span 0.17 eV, or 11% of r²SCAN+rVV10's value. RPBE, without dispersion, has the same sign as r²SCAN+rVV10."}, {"quantity": "reaction energy before anything leaves, with further reactions", "definition": "The energy of the path's end less that of the surface before the step. It isn't that of the equation as written, since other bonds have changed too (in the path's end, Si3–Si27 parted).", "eV": {"r²SCAN+rVV10": 2.37, "HSE06-D3(BJ)": 2.39, "rev-vdW-DF2": 2.31, "RPBE": 2.25}, "agreement": "The slab's 3 methods with dispersion agree on the sign, and span 0.08 eV, or 3% of r²SCAN+rVV10's value. RPBE, without dispersion, has the same sign as r²SCAN+rVV10.", "zero_point_term_to_add_eV": {"r²SCAN+rVV10": -0.15}}, {"quantity": "desorption energy of what leaves, with further reactions", "definition": "The energy of the products apart less that of the path's end. It includes the surface's relaxation afterwards, and no barrier to it was searched for. It isn't that of the equation as written, since other bonds have changed too (in the surface after the step, Si3–Si27 parted; in the path's end, Si3–Si27 parted).", "eV": {"r²SCAN+rVV10": 0.04, "HSE06-D3(BJ)": 0.08, "rev-vdW-DF2": 0.06, "RPBE": -0.04}, "agreement": "The slab's 3 methods with dispersion agree on the sign, and span 0.04 eV. RPBE, without dispersion, has the opposite sign to r²SCAN+rVV10.", "zero_point_term_to_add_eV": {"r²SCAN+rVV10": -0.03}}], "rate_constants": {"about": "log₁₀ of rates in s⁻¹ over one saddle at one site, by harmonic transition-state theory. Each takes its method's energies, and r²SCAN+rVV10's quantum vibrations of the atoms that the zero-point terms cover, with those under 50 cm⁻¹ raised to that. The spread is that of the methods with dispersion. It isn't the whole error, since tunnelling, other paths, anharmonic motion and the other atoms' entropy are left out. None is given where a barrier is too low for the theory, or from a molecule that the method binds by under 3kT. They haven't been checked against measurements, and aren't rates of growth or etching.", "tables": [{"of": "From the surface before the step over the saddle. ", "rates": [{"celsius": 400, "log10_per_second": {"r²SCAN+rVV10": -5.6, "HSE06-D3(BJ)": -5.8, "rev-vdW-DF2": -4.1, "RPBE": -4.6}, "spread_in_decades": 1.7}, {"celsius": 600, "log10_per_second": {"r²SCAN+rVV10": -1.3, "HSE06-D3(BJ)": -1.5, "rev-vdW-DF2": -0.2, "RPBE": -0.5}, "spread_in_decades": 1.3}, {"celsius": 800, "log10_per_second": {"r²SCAN+rVV10": 1.4, "HSE06-D3(BJ)": 1.3, "rev-vdW-DF2": 2.4, "RPBE": 2.1}, "spread_in_decades": 1.1}, {"celsius": 1000, "log10_per_second": {"r²SCAN+rVV10": 3.3, "HSE06-D3(BJ)": 3.2, "rev-vdW-DF2": 4.1, "RPBE": 3.8}, "spread_in_decades": 0.9}]}]}, "states": {"about": "All of these are r²SCAN+rVV10's, unless a key names another method. An atom's number is its place in the cell, and a bonded neighbour is any atom within about 1.3 times the sum of the covalent radii, which at a saddle can be a mere contact. Energies count from the surface before the step, with any arriving gas far away. An imaginary wavenumber is from DFT's curvature along a direction that the optimiser's model gave, so its size is a lower limit. Stiff vibrations are the harmonic ones above 1300 cm⁻¹, of the atoms around the reacting bonds alone. Bader's charges are left out where their basins were doubtful, and on a slab with covalent bonds between like atoms, where their signs can mislead. Löwdin's are on another scale, and are too positive by the electrons that their orbitals miss, as their mean shows. Atoms' moments are Hirshfeld's. A slab's gap and edges are those of the whole thin slab at its k-points, surface states and underside included, so they aren't the material's own. Those points omit Γ, so they can overstate even the slab's gap, and serve only to compare states. Where a molecule has no bound empty level, its LUMO is a state of its box. The dipole is the whole cell's, and is positive where its positive end is on top.", "in_order": [{"state": "the surface before the step", "is": "a minimum", "energy_eV": 0.0, "lengths_Å": {"H306–H303": 4.83, "B304–H306": 1.19, "Si28–H303": 1.5}, "stiff_vibrations_per_cm": [2146, 2162, 2564, 2650], "bonded_neighbours_Å": {"Si28": "H303 1.50, Si59 2.34, Si4 2.36, Si60 2.36", "H303": "Si28 1.50", "B304": "H306 1.19, H305 1.20, Si27 1.98", "H306": "B304 1.19"}, "loewdin_charges_e": {"Si28": 0.14, "H303": -0.05, "B304": -0.21, "H306": 0.07, "mean of all atoms": 0.04}, "gap_eV": {"r²SCAN+rVV10": 1.91, "HSE06-D3(BJ)": 2.38}, "band_edges_from_the_vacuum_eV": {"r²SCAN+rVV10": {"highest_filled": -5.41, "lowest_empty": -3.51}, "HSE06-D3(BJ)": {"highest_filled": -5.67, "lowest_empty": -3.29}}, "dipole_e_Å": 0.4}, {"state": "the path's start", "is": "a minimum", "energy_eV": 0.0, "lengths_Å": {"H306–H303": 2.94, "B304–H306": 1.2, "Si28–H303": 1.49}}, {"state": "the saddle", "is": "a saddle", "energy_eV": 2.59, "lengths_Å": {"H306–H303": 0.81, "B304–H306": 2.0, "Si28–H303": 2.17}, "angles_deg": {"B304–H306–H303": 149, "Si28–H303–H306": 133}, "imaginary_wavenumber_per_cm": 401, "stiff_vibrations_per_cm": [2149, 2615, 2926], "bonded_neighbours_Å": {"Si28": "Si59 2.32, Si4 2.34, Si60 2.36", "H303": "H306 0.81", "B304": "H305 1.19, Si27 1.92, Si3 2.00", "H306": "H303 0.81"}, "loewdin_charges_e": {"Si28": -0.01, "H303": 0.03, "B304": -0.48, "H306": 0.04, "mean of all atoms": 0.04}, "moments_muB": {"cell": 0.0, "Si28": 0.32, "Si27": -0.3}, "gap_eV": {"r²SCAN+rVV10": 0.84, "HSE06-D3(BJ)": 1.16}, "dipole_e_Å": 0.31, "other_bonds_since_the_reactants": "Si3–B304 formed, and Si3–Si27 parted"}, {"state": "the path's end", "is": "a minimum", "energy_eV": 2.37, "lengths_Å": {"H306–H303": 0.74, "B304–H306": 3.38, "Si28–H303": 3.33}, "stiff_vibrations_per_cm": [2154, 2601, 4375], "bonded_neighbours_Å": {"Si28": "Si59 2.32, Si4 2.34, Si60 2.35", "H303": "H306 0.74", "B304": "H305 1.20, Si27 1.94, Si3 1.96", "H306": "H303 0.74"}, "loewdin_charges_e": {"Si28": 0.01, "H303": 0.03, "B304": -0.42, "H306": 0.04, "mean of all atoms": 0.04}, "moments_muB": {"cell": 0.0, "Si28": -0.57, "Si27": 0.47, "B304": 0.13}, "gap_eV": {"r²SCAN+rVV10": 0.93, "HSE06-D3(BJ)": 1.3}, "dipole_e_Å": 0.37, "other_bonds_since_the_reactants": "Si3–B304 formed, and Si3–Si27 parted"}, {"state": "the surface after the step", "is": "a minimum", "stiff_vibrations_per_cm": [2155, 2599], "bonded_neighbours_Å": {"Si28": "Si59 2.33, Si4 2.34, Si60 2.36", "B304": "H305 1.20, Si27 1.94, Si3 1.96"}, "loewdin_charges_e": {"Si28": 0.02, "B304": -0.42, "mean of all atoms": 0.04}, "moments_muB": {"cell": -2.0, "Si28": -0.59, "Si27": -0.49, "B304": -0.14}, "gap_eV": {"r²SCAN+rVV10": 0.85, "HSE06-D3(BJ)": 1.21}, "band_edges_from_the_vacuum_eV": {"r²SCAN+rVV10": {"highest_filled": -5.07, "lowest_empty": -4.22}, "HSE06-D3(BJ)": {"highest_filled": -5.26, "lowest_empty": -4.05}}, "dipole_e_Å": 0.37, "other_bonds_since_the_reactants": "Si3–B304 formed, and Si3–Si27 parted"}, {"state": "the leaving gas", "is": "a molecule of H₂", "lengths_Å": {"H306–H303": 0.74}, "stiff_vibrations_per_cm": [4427], "bonded_neighbours_Å": {"H303": "H306 0.74", "H306": "H303 0.74"}, "loewdin_charges_e": {"H303": 0.04, "H306": 0.04, "mean of all atoms": 0.04}, "homo_lumo_gap_eV": {"r²SCAN+rVV10": 10.91, "HSE06-D3(BJ)": 11.48}}]}, "structures": {"about": "Positions in Å of the reacting groups and the atoms that hold them, with the vacuum along +z. The slab is periodic in its plane, so two bonded atoms may be printed a cell apart. The minima and saddles are r²SCAN+rVV10's.", "the path's start": "Si3 8.43 15.37 14.98; Si4 10.83 15.38 14.99; Si27 7.75 13.42 13.73; Si28 11.48 13.47 13.78; Si59 9.63 13.38 12.34; Si60 13.46 13.48 12.49; H303 11.48 12.25 14.64; B304 7.85 12.75 15.55; H305 6.86 12.68 16.21; H306 8.91 12.55 16.05", "the saddle": "Si3 8.71 15.70 15.50; Si4 11.04 15.51 15.04; Si27 7.63 13.40 13.60; Si28 11.42 13.57 13.78; Si59 9.59 13.44 12.36; Si60 13.42 13.46 12.52; H303 10.12 12.65 15.25; B304 7.74 13.96 15.43; H305 7.04 13.57 16.32; H306 9.35 12.77 15.46", "the path's end": "Si3 8.71 15.81 15.56; Si4 11.01 15.47 15.06; Si27 7.62 13.39 13.67; Si28 11.45 13.57 13.77; Si59 9.58 13.40 12.40; Si60 13.43 13.48 12.50; H303 10.00 11.71 16.11; B304 7.43 14.34 15.35; H305 6.46 14.20 16.03; H306 9.28 11.66 16.28"}, "notes_on_the_results": {"doubts": ["On this path the group's B atom doesn't bond to the site that has lost its H. So the path's reaction energy, and any reverse barrier, are those of a form that lies well above the lowest product.", "By the path's end, Si3–Si27 parted too. The equation doesn't show that, and the energies include it.", "The total spin changes between the path's end and the products apart. The crossing between the spin states wasn't calculated, and may lie higher or slow the step."]}, "run_times": ["relaxations with the learned potential PET-MAD and D3(BJ) (306 atoms): 109 s on 8 vCPUs (AMD EPYC).", "search for the step's paths with the learned potential PET-MAD and D3(BJ) (306 atoms): 13,622 s on 16 vCPUs (AMD EPYC).", "r²SCAN+rVV10 relaxation in our DFT code, with the learned potential PET-MAD choosing the steps, 3 runs (304 to 306 atoms): 233 to 1,323 s each on 16 vCPUs (AMD EPYC).", "a run of our DFT code that needed more memory, 14 runs (304 to 306 atoms): 134 to 5,376 s each on 16 vCPUs (AMD EPYC).", "r²SCAN+rVV10 single point in our DFT code, with a search for lower electronic states, 7 runs (304 to 306 atoms): 345 to 1,942 s each on 32 vCPUs (AMD EPYC, AMD EPYC 9755, Intel Xeon).", "r²SCAN+rVV10 search for saddles and their ends in our DFT code, with the learned potential PET-MAD choosing the steps (306 atoms): 3,427 s on 32 vCPUs (AMD EPYC).", "r²SCAN+rVV10 relaxation of a molecule in our DFT code, with the learned potential PET-MAD choosing the steps (2 atoms): 23 s on 8 vCPUs (AMD EPYC).", "r²SCAN+rVV10 single point of a molecule in our DFT code, with a search for lower electronic states (2 atoms): 20 s on 8 vCPUs (AMD EPYC).", "rev-vdW-DF2 single point of a molecule in our DFT code, with a search for lower electronic states (2 atoms): 14 s on 8 vCPUs (Intel Xeon).", "RPBE single point of a molecule in our DFT code, with a search for lower electronic states (2 atoms): 9 s on 8 vCPUs (Intel Xeon).", "HSE06-D3(BJ) single point of a molecule in our DFT code, with a search for lower electronic states (2 atoms): 16 s on 8 vCPUs (Intel Xeon).", "rev-vdW-DF2 single point in our DFT code, with a search for lower electronic states, 2 runs (304 to 306 atoms): 119 to 302 s each on 32 vCPUs (AMD EPYC, AMD EPYC 9755).", "RPBE single point in our DFT code, with a search for lower electronic states, 2 runs (304 to 306 atoms): 195 to 210 s each on 16 vCPUs (AMD EPYC).", "HSE06-D3(BJ) single point in our DFT code, with a search for lower electronic states (306 atoms): 45 s on one H200.", "rev-vdW-DF2 single points on 3 structures in our DFT code, with a search for lower electronic states (306 atoms): 1,477 s on 32 vCPUs (Intel Xeon).", "RPBE single points on 3 structures in our DFT code, with a search for lower electronic states (306 atoms): 2,589 s on 16 vCPUs (AMD EPYC).", "HSE06-D3(BJ) single points on 3 structures in our DFT code, with a search for lower electronic states (306 atoms): 155 s on one H200.", "r²SCAN+rVV10 force constants by finite differences in our DFT code, 3 runs (304 to 306 atoms): 1,790 to 30,455 s each on 16 vCPUs (AMD EPYC, Intel Xeon).", "r²SCAN+rVV10 force constants by finite differences in our DFT code (306 atoms): 11,383 s on 32 vCPUs (Intel Xeon).", "r²SCAN+rVV10 force constants by finite differences in our DFT code (2 atoms): 37 s on 8 vCPUs (Intel Xeon).", "search for the lowest product with the learned potential PET-MAD and D3(BJ) (306 atoms): 1,247 s on 16 vCPUs (AMD EPYC).", "HSE06-D3(BJ) single point in our DFT code, with a search for lower electronic states (304 atoms): 2,554 s on 32 vCPUs (AMD EPYC 9755).", "a run of our DFT code that needed more memory (304 atoms): 4,398 s on 32 vCPUs (Intel Xeon).", "ωB97M-V single point in our DFT code, with a search for lower electronic states (304 atoms): 6,394 s on 60 vCPUs (Intel Xeon)."]}